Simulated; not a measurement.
{"formula": "CaSbS2F", "space_group": "P4/nmm", "property": "vacancy", "of": {"defect": "F vacancy", "charge": 0}, "method": {"name": "r²SCAN+rVV10 supercell, relaxed in a fixed cell", "program": "dft", "known_error": "In 25 pure metals the vacancy's energy was 0.3 eV from the measured one on average and up to 1.1 eV off, and five vacancies other than O's in compounds with a gap were 0.2 to 1.1 eV too low; no alloy or metallic compound was checked, and of magnetic compounds only two oxides, whose O vacancies were 0.3 and 0.9 eV too high."}, "notes": ["Only the neutral defect was calculated, though in a crystal with a gap a charged one may cost less.", "The values leave out spin–orbit coupling."], "caution": "The crystal's structure or ground state is in some doubt; see the notes after the results.", "structure": {"origin_choice": 2, "cell": {"a": 3.861, "c": 13.556}, "sites": [["Ca", "2c", 0.25, 0.25, 0.0981], ["Sb", "2c", 0.25, 0.25, 0.6381], ["S", "2c", 0.25, 0.25, 0.3815], ["S", "2c", 0.25, 0.25, 0.8147], ["F", "2a", 0.75, 0.25, 0]], "relaxed_in": "r²SCAN+rVV10", "starting_structure": "a calculated one, made by putting other elements into a structure from the Materials Project or the Crystallography Open Database and relaxing it with the learned potential PET-OMat"}, "values": {"formation_energy_with_its_atom_put_in_its_element_eV": null, "element_as": null, "change_of_net_moment_muB": null}, "ground_state": {"method": "r²SCAN+rVV10", "program": "dft", "energy_above_hull_meV_per_atom": 4, "magnetic_order": "none"}, "notes_on_the_results": {"notes": ["Its energy isn't settled. The crystal itself has a lower form, into which the defect lets it relax. With the atom put back, the supercell of 80 atoms relaxes to 3 meV per atom under the crystal, or 0.25 eV in all. There S has moved furthest, by 0.31 Å, and to within 0.1 Å the space group is P-42m. In a supercell of 80 atoms that repeats every 10.9 Å, the calculation gave 5.31 eV for the vacancy, against F₂ molecules. That is after 0.09 eV was taken off, by an estimate, for electrons or holes that crowd the bands. The vacancy is set against the supercell relaxed without it, which lies 0.25 eV under the undistorted crystal. A lone vacancy's energy in this crystal may be very different, so nothing here counts as a value. A learned potential (PET-OMat) gave DFT its first guess.", "The remaining notes are on the crystal's structure and ground state.", "In r²SCAN+rVV10, a gap as narrow as this crystal's is often half the real one, or less."]}, "run_times": {"this_property": ["The learned potential PET-OMat, relaxations of a supercell with a vacancy (79 atoms, 1 defect position): 76 s on 16 vCPUs (AMD EPYC).", "r²SCAN+rVV10 relaxation in a fixed cell, 3 runs (8 k-points): from 37 s (80 atoms, 6 steps) to 61 s (79 atoms, 14 steps) on 16 vCPUs (AMD EPYC), summing to 2.6 min.", "r²SCAN+rVV10 single point, 7 runs: from 17 s (79 atoms, 8 k-points) to 65 s (80 atoms, 36 k-points) on 16 vCPUs (AMD EPYC), summing to 4.7 min.", "r²SCAN+rVV10 single point (10 atoms, 288 k-points): 13 s on 4 vCPUs (AMD EPYC).", "Together these used 2.3 vCPU-hours.", "Its runs, timed or not, include those on the perfect crystal, but not any shared ones behind its element's energy."]}}